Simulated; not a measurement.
{"formula": "Ba3Ga2Ge4", "space_group": "C2/m", "property": "band gap", "method": {"name": "HSE06, without phonons or spin–orbit coupling", "program": "dft", "known_error": "In our tests HSE06 closed several narrow gaps, of up to 0.3 eV, and an optical one of 0.75 eV. A zero can also be false where the real crystal has a lower symmetry."}, "caution": "The crystal's structure or ground state is in some doubt; see the notes after the results.", "values": {"band_gap_eV": 0.0}, "structure": {"cell": {"a": 12.864, "b": 4.294, "c": 9.079, "beta": 90.05}, "sites": [["Ba", "2a", 0, 0, 0], ["Ba", "4i", 0.3345, 0, 0.333], ["Ga", "4i", 0.4103, 0, 0.7417], ["Ge", "4i", 0.074, 0, 0.4058], ["Ge", "4i", 0.2567, 0, 0.9207]], "relaxed_in": "r²SCAN", "starting_structure": "a calculated one from the Alexandria database"}, "ground_state": {"method": "r²SCAN", "program": "dft", "energy_above_hull_meV_per_atom": 23, "band_gap_eV": 0.0, "magnetic_order": "none"}, "notes_on_the_results": {"notes": ["The remaining notes are on the crystal's structure and ground state.", "The crystal's relaxation moved far from the starting structure."]}, "run_times": {"this_property": ["HSE06 single point with band energies (9 atoms, 60 k-points, bands at 11 k-points): 23 s on 16 vCPUs (AMD EPYC)."]}}